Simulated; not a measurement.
{"formula": "Rh(Se2O5)(SeO4)", "space_group": "Cc", "property": "Bader charges", "method": {"name": "r²SCAN, with Bader's analysis of the density", "program": "our DFT code", "known_error": "In our tests on over 100 crystals, our DFT code's and VASP's mean charges of an element differed by 0.01 e in the median, and by about 0.3 e at most, in perchlorates, where our DFT code's match a calculation with all the electrons."}, "notes": ["Sites are numbered by element in the order of the structure's list, and are given only where an element's atoms differ by 0.05 e or more.", "A Bader charge is not an oxidation state: in a salt it's usually smaller, and in an alloy it also counts how the atoms share the space.", "Our own script averages the atoms' charges, and gives any maximum of the density on a bond between two like atoms of a non-metal or metalloid to those atoms.", "The remaining notes are on the crystal's structure and ground state.", "r²SCAN can choose the wrong magnetic order, or give one to a crystal that really has none."], "caution": "The crystal's structure or ground state is in some doubt; see the notes after the results.", "values": {"mean_charges_e": {"Rh": 1.75, "Se": 2.37, "O": -0.99}, "charges_of_unlike_sites_e": {"Se1": 2.91, "Se2": 2.11, "Se3": 2.1, "O1": -1.01, "O2": -0.92, "O3": -1.01, "O4": -1.0, "O5": -1.09, "O6": -1.0, "O7": -0.99, "O8": -0.91, "O9": -0.95}, "mean_basin_volumes_Å3": {"Rh": 10.9, "Se": 13.0, "O": 14.5}}, "structure": {"cell": {"a": 13.481, "b": 6.633, "c": 9.297, "beta": 119.03}, "sites": [["Rh", "4a", 0, 0.2031, 0], ["Se", "4a", 0.1043, 0.4531, 0.7882], ["Se", "4a", 0.2592, 0.0274, 0.2963], ["Se", "4a", 0.3675, 0.3802, 0.719], ["O", "4a", 0.018, 0.2806, 0.8017], ["O", "4a", 0.0233, 0.4781, 0.0833], ["O", "4a", 0.1427, 0.3647, 0.418], ["O", "4a", 0.1655, 0.1216, 0.1097], ["O", "4a", 0.2116, 0.3357, 0.7927], ["O", "4a", 0.3373, 0.2436, 0.3575], ["O", "4a", 0.3513, 0.1085, 0.732], ["O", "4a", 0.4554, 0.4245, 0.9252], ["O", "4a", 0.4824, 0.3728, 0.6883]], "relaxed_in": "r²SCAN", "starting_structure": "a calculated one from the Alexandria database"}, "ground_state": {"method": "r²SCAN", "program": "our DFT code", "energy_above_hull_meV_per_atom": 82, "magnetic_order": "ferromagnetic"}, "notes_on_the_results": {"notes": ["The remaining notes are on the crystal's structure and ground state.", "Without a U, the gap in r²SCAN of a compound with moments on an open d shell can be several times too narrow.", "The ground state leaves out spin–orbit coupling, which is strong on Rh, and can change or remove the moments, and with them the order and any gap."]}, "run_times": {"this_property": ["Our DFT code, r²SCAN single point with Bader charges (26 atoms, 144 k-points, spin-polarised): 1.8 min on 16 vCPUs (AMD EPYC)."]}}